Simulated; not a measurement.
{"material": "Tm on Cd₂SeTe(001)", "family": "semiconductors under one contact", "design": {"semiconductor": "Cd2SeTe", "face": "(001)", "contact": "Tm"}, "name": "Tm on Cd₂SeTe(001)", "semiconductor": "Cd2SeTe", "semiconductor_face": "(001)", "contact": "Tm", "contact_structure": "hcp", "contact_space_group": "P6_3/mmc", "spin": "none, so any magnetic order is left out", "terminating_element": null, "segregated_element": null, "method": "Periodic cells of alternating semiconductor and contact, each with two interfaces and its own orientation of the contact, which takes the strain. The learned potential PET-MAD chose each cell's endings and arrangement. Our DFT code then relaxed all but the semiconductor's middle in r²SCAN (PAW, 480 eV). A barrier joins r²SCAN's Fermi level to the bulk's HSE06 band edges through the electrostatic potential in that middle, with spin–orbit coupling in the valence edge. It and the interface energy are means of the cell's two interfaces. The interface energy is against the bulk semiconductor and the strained contact, whose strain energy is the learned potential's, at the chemical potentials given, which are in the middle of any range that is left free, and against the pure element for any added atoms. That with no reservoir has each cell at the potentials that favour it least, of those that the two crystals allow with the difference between the two mixed elements held as given. A relaxation has settled once its forces are under 0.12 eV/Å and the next step promises under 0.03 eV, or once they are under 0.35 eV/Å and two steps have gained under 0.03 eV.", "check_against_measurements": {"summary": "The calculated electron barriers were compared with 84 published values, for cleanly laid metals and a few silicides on 16 semiconductors, and their difference between two semiconductors under one contact was 0.42 eV off (root mean square), or 0.38 eV without two partly finished cases. Diamond, SiC, GaN and ZnO were then set aside, as their barriers had been 0.6 to 1.2 eV off in separate checks of changing the contact, and on the other eleven it was 0.30 eV off, against 0.58 eV for predicting none, with barriers that were 0.16 eV too low on average, and nearly 0.4 eV on ZnS, ZnTe and CdTe. The difference between two contacts on one III–V crystal was worse than predicting none, and so was that between two nitrides or other such compounds on Si or Ge. On Ge, counting a later comparison, six of the seven contacts that were calculated under 0.35 eV measure 0.49 to 0.60. The ordered alloys, InAs, GaSb, AlSb, AlP, BP, BAs, BeTe, CdSe, the polar faces of CdS, compound contacts on any of these but Si and Ge, hole barriers, interface energies and the effect of changing the face are unchecked.", "properties": {"electron barrier": {"bar": "missed, with an error in a change of 0.42 eV, against a bar of 0.40 and 1.50 for predicting no change, once two partly finished cases are counted", "least_change_taken_as_resolved": "0.45 eV"}}, "failed": {"a barrier's change between two contacts on one III–V crystal": "an error in a change of 0.22 eV, against a bar of 0.40 and 0.17 for predicting no change", "a barrier's change between two nitrides or other such compounds on Si or Ge": "an error in a change of 0.36 eV, against a bar of 0.40 and 0.26 for predicting no change"}}, "known_limit": "Where our DFT code holds a lanthanide's 4f shell in the core, it uses pslibrary's PAW files with an added f projector. That projector was set by agreement with VASP, so a repeat in VASP isn't wholly independent.", "notes": ["the 4f electrons of Tm are held in the core, as for a trivalent atom", "every interface is clean and at 0 K; the search lets the outer 3 to 4 Å of each crystal mix, which for a reactive metal can take up most or all of the contact, as that may be only 11 Å thick", "the search is short and can miss the lowest arrangement, and the barriers have no image lowering or band bending", "the k-mesh is shifted to leave out the zone's centre, so states at a band's very edge aren't sampled; a negative barrier means that the Fermi level lies in the band, and its size is rough", "VASP supplied the band edges' small steps from the k-mesh to the true extrema, and the spin–orbit shift", "the learned potential was given Y in place of Tm", "the two mixed elements' chemical potentials differ as the energies of formation of CdSe and CdTe do, or as nearly as the contact allows", "Cd₂SeTe is an ordered crystal, which stands for the alloy with equal parts", "a parent compound's calculated gap is 0.2 to 0.4 eV too narrow, so this crystal's is probably narrower than the real alloy's"], "caution": "Some of these results are doubtful; see the notes after them.", "electron_barrier_eV": -0.33, "hole_barrier_eV": 1.43, "hse06_band_gap_eV": 1.1, "interface_energy_J_per_m2": -2.28, "interface_energy_with_no_reservoir_J_per_m2": -1.91, "values_are": "means over the cells", "cells_without_a_result": 0, "barrier_standard_error_eV": 0.1, "barrier_standard_error_is": "from the 0.14 eV by which such a contact's cells usually scatter", "chemical_potentials_against_the_elements_eV": {"Cd": -0.55, "Se": -0.95, "Te": -0.55, "Tm": 0.0}, "cells": [{"contact_face": "(10-10)", "contact_strains_percent": [6.5, -2.9], "area_angstrom2": 101.3, "formula": "Cd40Se26Te22Tm46", "electron_barrier_eV": -0.4, "hole_barrier_eV": 1.5, "interface_energy_J_per_m2": -2.25, "rough_electron_barriers_at_the_semiconductors_upper_and_lower_faces_from_the_field_in_its_middle_eV": [-0.53, -0.27], "depth_of_the_deepest_atom_whose_bonding_differs_from_the_bulks_angstrom": 4.6, "k_mesh": [4, 2, 1], "largest_force_eV_per_angstrom": 0.066, "relaxation_settled": true, "thickest_mixed_layer_angstrom": 9.0, "contact_atoms": 46, "contact_atoms_over_3.6_angstrom_from_the_semiconductors": 5, "structure_from_the_learned_potential": {"lattice_angstrom": [[4.5, 4.501, 0.0], [-13.501, 9.002, 0.0], [9.531, -2.734, 40.461]], "species": ["Tm", "Se", "Se", "Cd", "Tm", "Tm", "Tm", "Tm", "Tm", "Tm", "Se", "Tm", "Tm", "Tm", "Se", "Cd", "Se", "Se", "Te", "Cd", "Tm", "Tm", "Tm", "Tm", "Cd", "Te", "Cd", "Te", "Te", "Te", "Tm", "Tm", "Cd", "Cd", "Cd", "Cd", "Cd", "Se", "Se", "Se", "Se", "Se", "Cd", "Cd", "Cd", "Cd", "Cd", "Te", "Te", "Te", "Te", "Te", "Cd", "Cd", "Cd", "Cd", "Cd", "Se", "Se", "Se", "Se", "Se", "Cd", "Cd", "Cd", "Cd", "Cd", "Te", "Te", "Te", "Te", "Te", "Cd", "Cd", "Cd", "Cd", "Cd", "Se", "Se", "Se", "Se", "Se", "Cd", "Cd", "Cd", "Cd", "Cd", "Te", "Te", "Te", "Te", "Te", "Cd", "Cd", "Cd", "Cd", "Cd", "Tm", "Tm", "Tm", "Te", "Se", "Te", "Tm", "Tm", "Tm", "Se", "Se", "Se", "Tm", "Tm", "Tm", "Tm", "Se", "Tm", "Tm", "Tm", "Tm", "Tm", "Tm", "Tm", "Tm", "Tm", "Tm", "Tm", "Tm", "Tm", "Tm", "Tm", "Tm", "Tm", "Tm", "Tm", "Tm"], "cartesian_positions_angstrom": [[-4.393, 5.922, -18.392], [0.589, 5.406, -18.838], [-11.231, 8.846, -19.634], [-7.502, 7.244, -19.048], [-13.998, 9.225, -18.476], [-1.393, 6.673, -16.732], [1.541, 5.095, -16.24], [-10.628, 7.99, -16.947], [-6.93, 8.835, -16.398], [-7.325, 5.188, -16.623], [-1.119, 4.083, -15.625], [-9.602, 11.497, -15.946], [0.319, 1.724, -15.35], [-3.863, 4.329, -15.044], [-8.624, 7.052, -15.052], [-4.495, 7.267, -15.621], [-10.894, 9.527, -14.408], [-7.349, 10.707, -14.331], [2.796, 4.446, -13.645], [-2.155, 8.007, -13.919], [-0.344, 5.358, -13.16], [-4.908, 9.509, -13.19], [-8.597, 8.742, -12.784], [-12.337, 8.235, -12.375], [-6.259, 6.36, -13.131], [-3.203, 5.614, -12.341], [0.175, 2.471, -12.001], [-9.839, 10.878, -10.901], [-10.022, 6.886, -10.856], [0.424, 6.874, -10.664], [2.45, 4.669, -10.487], [-2.424, 7.894, -10.489], [-5.726, 7.91, -10.559], [0.814, 0.981, -9.678], [-0.427, 3.93, -9.455], [-8.955, 8.925, -8.928], [-4.46, 5.754, -9.079], [-11.259, 9.013, -7.681], [-6.727, 4.512, -7.964], [-6.628, 8.936, -7.894], [2.132, 4.488, -7.801], [-2.37, 4.529, -7.802], [-6.75, 11.252, -6.324], [-2.25, 6.751, -6.324], [-6.75, 6.751, -6.324], [-11.251, 11.252, -6.324], [-2.25, 2.25, -6.324], [-9.0, 6.751, -4.631], [0.0, 6.751, -4.631], [-4.5, 6.751, -4.631], [-9.0, 11.252, -4.631], [0.0, 2.25, -4.631], [-9.0, 9.002, -2.94], [-4.5, 4.501, -2.94], [-4.5, 9.002, -2.94], [0.0, 0.0, -2.94], [0.0, 4.501, -2.94], [-11.251, 9.002, -1.47], [-6.75, 4.501, -1.47], [-6.75, 9.002, -1.47], [2.25, 4.501, -1.47], [-2.25, 4.501, -1.47], [-6.75, 11.252, 0.0], [-2.25, 6.751, 0.0], [-6.75, 6.751, 0.0], [-11.251, 11.252, 0.0], [-2.25, 2.25, 0.0], [-9.0, 6.751, 1.693], [0.0, 6.751, 1.693], [-4.5, 6.751, 1.693], [-9.0, 11.252, 1.693], [0.0, 2.25, 1.693], [-9.0, 9.002, 3.384], [-4.5, 4.501, 3.384], [-4.5, 9.002, 3.384], [0.0, 0.0, 3.384], [0.0, 4.501, 3.384], [-11.251, 9.002, 4.854], [-6.75, 4.501, 4.854], [-6.75, 9.002, 4.854], [2.25, 4.501, 4.854], [-2.25, 4.501, 4.854], [-6.75, 11.252, 6.324], [-2.25, 6.751, 6.324], [-6.75, 6.751, 6.324], [-11.251, 11.252, 6.324], [-2.25, 2.25, 6.324], [-9.003, 6.645, 8.266], [0.004, 6.942, 8.078], [-4.492, 6.813, 7.908], [-8.996, 11.108, 8.113], [-0.03, 2.399, 8.14], [-3.26, 8.71, 9.675], [0.9, 4.678, 9.77], [-11.125, 9.574, 10.022], [-14.196, 8.921, 9.759], [-3.656, 4.856, 9.713], [-6.766, 10.984, 10.216], [-1.572, 2.968, 11.06], [-0.84, 6.903, 11.089], [-6.221, 8.068, 11.245], [0.478, 1.684, 12.415], [-9.149, 11.145, 12.137], [-3.676, 9.918, 12.467], [1.932, 4.316, 12.604], [-4.071, 6.203, 12.494], [-10.16, 7.343, 12.967], [-5.816, 4.163, 13.258], [-1.405, 4.997, 13.304], [-7.413, 8.78, 13.948], [-10.921, 9.957, 14.222], [0.347, 7.015, 14.817], [-0.785, 2.407, 14.818], [-4.567, 8.074, 14.748], [-6.238, 5.599, 15.697], [-8.582, 12.161, 15.126], [-9.621, 6.615, 15.687], [-2.58, 5.647, 15.971], [1.828, 4.123, 16.087], [-1.276, 7.69, 18.267], [-2.298, 2.326, 17.967], [-4.666, 8.461, 17.72], [-8.817, 9.518, 17.12], [1.194, 1.056, 17.579], [-7.436, 6.76, 18.842], [-3.872, 5.527, 18.921], [-6.695, 11.349, 18.876], [3.424, 3.439, 18.903], [-0.174, 4.561, 18.886], [-2.347, 8.838, 21.554], [1.038, 7.486, 21.279], [-5.96, 9.679, 22.061], [-9.667, 9.376, 20.538], [0.281, 1.85, 20.942]]}, "structure_relaxed_in_r2scan": {"lattice_angstrom": [[4.5, 4.501, 0.0], [-13.501, 9.002, 0.0], [9.51, -2.773, 39.909]], "species": ["Tm", "Se", "Se", "Cd", "Tm", "Tm", "Tm", "Tm", "Tm", "Tm", "Se", "Tm", "Tm", "Tm", "Se", "Cd", "Se", "Se", "Te", "Cd", "Tm", "Tm", "Tm", "Tm", "Cd", "Te", "Cd", "Te", "Te", "Te", "Tm", "Tm", "Cd", "Cd", "Cd", "Cd", "Cd", "Se", "Se", "Se", "Se", "Se", "Cd", "Cd", "Cd", "Cd", "Cd", "Te", "Te", "Te", "Te", "Te", "Cd", "Cd", "Cd", "Cd", "Cd", "Se", "Se", "Se", "Se", "Se", "Cd", "Cd", "Cd", "Cd", "Cd", "Te", "Te", "Te", "Te", "Te", "Cd", "Cd", "Cd", "Cd", "Cd", "Se", "Se", "Se", "Se", "Se", "Cd", "Cd", "Cd", "Cd", "Cd", "Te", "Te", "Te", "Te", "Te", "Cd", "Cd", "Cd", "Cd", "Cd", "Tm", "Tm", "Tm", "Te", "Se", "Te", "Tm", "Tm", "Tm", "Se", "Se", "Se", "Tm", "Tm", "Tm", "Tm", "Se", "Tm", "Tm", "Tm", "Tm", "Tm", "Tm", "Tm", "Tm", "Tm", "Tm", "Tm", "Tm", "Tm", "Tm", "Tm", "Tm", "Tm", "Tm", "Tm", "Tm"], "cartesian_positions_angstrom": [[-4.361, 5.93, -18.222], [0.498, 5.395, -18.66], [-11.255, 8.898, -19.372], [-7.542, 7.257, -18.844], [-13.949, 9.253, -18.211], [-1.418, 6.674, -16.581], [1.557, 5.219, -16.146], [-10.727, 8.092, -16.685], [-6.994, 8.869, -16.298], [-7.25, 5.203, -16.485], [-1.123, 4.125, -15.549], [-9.721, 11.528, -15.867], [0.259, 1.762, -15.324], [-3.9, 4.311, -15.076], [-8.661, 7.076, -14.971], [-4.546, 7.334, -15.546], [-10.983, 9.636, -14.226], [-7.417, 10.718, -14.289], [2.771, 4.542, -13.538], [-2.185, 8.083, -13.834], [-0.247, 5.401, -13.153], [-4.942, 9.562, -13.135], [-8.726, 8.818, -12.802], [-12.455, 8.17, -12.41], [-6.247, 6.492, -13.077], [-3.096, 5.582, -12.401], [0.151, 2.519, -12.056], [-9.778, 10.964, -10.767], [-10.1, 6.987, -10.894], [0.422, 6.83, -10.606], [2.503, 4.739, -10.413], [-2.454, 7.824, -10.454], [-5.579, 8.024, -10.507], [0.897, 0.99, -9.776], [-0.344, 3.852, -9.398], [-8.968, 8.91, -8.9], [-4.442, 5.694, -9.09], [-11.291, 9.013, -7.672], [-6.721, 4.476, -7.966], [-6.622, 8.935, -7.874], [2.232, 4.496, -7.769], [-2.318, 4.507, -7.762], [-6.75, 11.252, -6.324], [-2.25, 6.751, -6.324], [-6.75, 6.751, -6.324], [-11.251, 11.252, -6.324], [-2.25, 2.25, -6.324], [-9.0, 6.751, -4.631], [0.0, 6.751, -4.631], [-4.5, 6.751, -4.631], [-9.0, 11.252, -4.631], [0.0, 2.25, -4.631], [-9.0, 9.002, -2.94], [-4.5, 4.501, -2.94], [-4.5, 9.002, -2.94], [0.0, 0.0, -2.94], [0.0, 4.501, -2.94], [-11.251, 9.002, -1.47], [-6.75, 4.501, -1.47], [-6.75, 9.002, -1.47], [2.25, 4.501, -1.47], [-2.25, 4.501, -1.47], [-6.75, 11.252, 0.0], [-2.25, 6.751, 0.0], [-6.75, 6.751, 0.0], [-11.251, 11.252, 0.0], [-2.25, 2.25, 0.0], [-9.0, 6.751, 1.693], [0.0, 6.751, 1.693], [-4.5, 6.751, 1.693], [-9.0, 11.252, 1.693], [0.0, 2.25, 1.693], [-9.0, 9.002, 3.384], [-4.5, 4.501, 3.384], [-4.5, 9.002, 3.384], [0.0, 0.0, 3.384], [0.0, 4.501, 3.384], [-11.251, 9.002, 4.854], [-6.75, 4.501, 4.854], [-6.75, 9.002, 4.854], [2.25, 4.501, 4.854], [-2.25, 4.501, 4.854], [-6.75, 11.252, 6.324], [-2.25, 6.751, 6.324], [-6.75, 6.751, 6.324], [-11.251, 11.252, 6.324], [-2.25, 2.25, 6.324], [-9.054, 6.665, 8.298], [0.007, 6.997, 8.075], [-4.486, 6.875, 7.905], [-9.0, 11.16, 8.122], [-0.012, 2.409, 8.092], [-3.045, 8.718, 9.647], [0.794, 4.726, 9.768], [-10.967, 9.434, 9.894], [-14.254, 9.009, 9.783], [-3.99, 4.944, 9.884], [-6.829, 10.934, 10.273], [-1.566, 3.05, 11.047], [-0.813, 6.892, 11.134], [-6.176, 8.072, 11.274], [0.48, 1.727, 12.272], [-9.175, 11.203, 12.16], [-3.568, 10.02, 12.395], [1.88, 4.317, 12.538], [-3.98, 6.218, 12.657], [-10.126, 7.335, 12.836], [-5.812, 4.192, 13.241], [-1.234, 5.004, 13.276], [-7.388, 8.803, 13.985], [-10.916, 9.944, 14.232], [0.37, 7.054, 14.691], [-0.823, 2.155, 14.667], [-4.609, 8.261, 14.661], [-6.136, 5.714, 15.59], [-8.697, 12.171, 15.152], [-9.532, 6.708, 15.529], [-2.329, 5.212, 15.965], [1.644, 4.083, 15.976], [-1.312, 7.673, 18.04], [-2.328, 2.313, 17.774], [-4.708, 8.537, 17.54], [-8.851, 9.528, 17.047], [1.148, 1.046, 17.388], [-7.38, 6.7, 18.567], [-3.906, 5.534, 18.675], [-6.731, 11.517, 18.527], [3.394, 3.424, 18.656], [-0.226, 4.535, 18.781], [-2.357, 8.837, 21.233], [1.003, 7.552, 20.97], [-5.989, 9.61, 21.578], [-9.756, 9.398, 20.286], [0.19, 1.777, 20.639]]}}, {"contact_face": "(0001)", "contact_strains_percent": [3.2, -0.7], "area_angstrom2": 101.3, "formula": "Cd44Se26Te27Tm41", "electron_barrier_eV": -0.26, "hole_barrier_eV": 1.36, "interface_energy_J_per_m2": -2.31, "depth_of_the_deepest_atom_whose_bonding_differs_from_the_bulks_angstrom": 4.5, "k_mesh": [4, 2, 1], "largest_force_eV_per_angstrom": 0.11, "relaxation_settled": true, "thickest_mixed_layer_angstrom": 6.2, "contact_atoms": 41, "contact_atoms_over_3.6_angstrom_from_the_semiconductors": 9, "structure_from_the_learned_potential": {"lattice_angstrom": [[4.5, 4.501, 0.0], [-13.501, 9.002, 0.0], [-0.317, 3.5, 41.925]], "species": ["Tm", "Tm", "Tm", "Tm", "Tm", "Tm", "Tm", "Tm", "Tm", "Se", "Se", "Se", "Te", "Te", "Cd", "Cd", "Tm", "Tm", "Tm", "Tm", "Se", "Tm", "Tm", "Te", "Tm", "Cd", "Se", "Cd", "Cd", "Tm", "Te", "Te", "Te", "Te", "Cd", "Cd", "Cd", "Cd", "Cd", "Se", "Se", "Se", "Se", "Se", "Cd", "Cd", "Cd", "Cd", "Cd", "Te", "Te", "Te", "Te", "Te", "Cd", "Cd", "Cd", "Cd", "Cd", "Se", "Se", "Se", "Se", "Se", "Cd", "Cd", "Cd", "Cd", "Cd", "Te", "Te", "Te", "Te", "Te", "Cd", "Cd", "Cd", "Cd", "Cd", "Se", "Se", "Se", "Se", "Se", "Cd", "Cd", "Cd", "Cd", "Cd", "Te", "Te", "Te", "Te", "Te", "Cd", "Cd", "Cd", "Cd", "Cd", "Cd", "Se", "Cd", "Cd", "Se", "Se", "Se", "Se", "Tm", "Tm", "Tm", "Tm", "Tm", "Tm", "Cd", "Te", "Te", "Te", "Te", "Te", "Se", "Tm", "Tm", "Tm", "Tm", "Tm", "Tm", "Tm", "Tm", "Tm", "Tm", "Tm", "Tm", "Tm", "Tm", "Tm", "Tm", "Tm", "Tm"], "cartesian_positions_angstrom": [[-8.581, 6.947, -18.761], [-7.659, 10.254, -18.664], [3.529, 3.581, -18.571], [-5.88, 4.389, -18.414], [1.216, 6.177, -18.336], [0.169, 2.659, -18.405], [-4.954, 7.978, -18.404], [-2.322, 5.251, -18.126], [-10.943, 9.172, -17.69], [-3.996, 3.658, -16.326], [-6.686, 6.554, -16.743], [-0.122, 4.671, -16.241], [-2.933, 7.561, -16.137], [-5.714, 10.438, -16.207], [-0.195, 0.67, -16.13], [-8.636, 11.445, -15.777], [-8.212, 8.455, -15.396], [1.922, 2.937, -14.938], [-1.761, 2.828, -14.984], [-4.924, 5.8, -14.812], [-10.795, 9.062, -14.346], [-0.988, 6.505, -13.915], [-6.217, 10.932, -13.115], [1.832, 5.374, -12.915], [0.224, 0.133, -12.994], [-6.855, 7.805, -12.695], [-3.56, 6.806, -12.659], [-0.757, 3.827, -12.162], [-7.195, 4.882, -13.021], [-2.726, 5.577, -10.33], [-8.54, 11.174, -11.232], [-8.815, 6.334, -10.74], [-0.344, 7.72, -10.968], [1.183, 2.012, -10.95], [-4.769, 8.15, -9.208], [-8.894, 13.386, -9.358], [-9.033, 8.901, -9.339], [0.214, 4.497, -9.437], [-5.887, 5.668, -9.785], [-11.206, 8.978, -7.817], [-7.128, 4.468, -7.731], [-6.905, 9.006, -7.784], [2.376, 4.529, -7.899], [-2.06, 4.534, -7.848], [-6.75, 11.252, -6.324], [-2.25, 6.751, -6.324], [-6.75, 6.751, -6.324], [-11.251, 11.252, -6.324], [-2.25, 2.25, -6.324], [-9.0, 6.751, -4.631], [0.0, 6.751, -4.631], [-4.5, 6.751, -4.631], [-9.0, 11.252, -4.631], [0.0, 2.25, -4.631], [-9.0, 9.002, -2.94], [-4.5, 4.501, -2.94], [-4.5, 9.002, -2.94], [0.0, 0.0, -2.94], [0.0, 4.501, -2.94], [-11.251, 9.002, -1.47], [-6.75, 4.501, -1.47], [-6.75, 9.002, -1.47], [2.25, 4.501, -1.47], [-2.25, 4.501, -1.47], [-6.75, 11.252, 0.0], [-2.25, 6.751, 0.0], [-6.75, 6.751, 0.0], [-11.251, 11.252, 0.0], [-2.25, 2.25, 0.0], [-9.0, 6.751, 1.693], [0.0, 6.751, 1.693], [-4.5, 6.751, 1.693], [-9.0, 11.252, 1.693], [0.0, 2.25, 1.693], [-9.0, 9.002, 3.384], [-4.5, 4.501, 3.384], [-4.5, 9.002, 3.384], [0.0, 0.0, 3.384], [0.0, 4.501, 3.384], [-11.251, 9.002, 4.854], [-6.75, 4.501, 4.854], [-6.75, 9.002, 4.854], [2.25, 4.501, 4.854], [-2.25, 4.501, 4.854], [-6.75, 11.252, 6.324], [-2.25, 6.751, 6.324], [-6.75, 6.751, 6.324], [-11.251, 11.252, 6.324], [-2.25, 2.25, 6.324], [-9.002, 6.682, 8.114], [-0.014, 6.701, 8.12], [-4.474, 6.702, 8.021], [-8.997, 11.244, 8.033], [-0.015, 2.432, 8.044], [-10.294, 9.094, 9.252], [-0.911, 4.583, 9.871], [-5.143, 8.895, 9.742], [-3.718, 4.46, 9.695], [-13.099, 9.117, 9.527], [-7.544, 7.816, 10.362], [3.326, 4.539, 11.791], [-11.222, 8.433, 11.815], [-0.536, 2.787, 12.198], [-4.756, 6.172, 12.043], [-4.054, 10.248, 12.18], [-0.558, 6.887, 12.09], [-8.434, 9.731, 12.345], [-5.972, 8.485, 13.166], [-6.351, 4.412, 13.478], [-2.45, 5.031, 12.998], [1.473, 5.62, 13.6], [-8.833, 12.171, 13.885], [-9.523, 8.116, 14.329], [-0.346, 3.652, 15.098], [-11.054, 10.539, 15.172], [-3.516, 7.316, 15.419], [-7.212, 6.587, 15.507], [-6.801, 10.49, 15.602], [-3.837, 3.508, 15.428], [-1.046, 0.69, 15.622], [-12.382, 9.014, 17.495], [2.025, 3.569, 17.555], [-5.954, 8.057, 17.819], [-1.457, 2.565, 17.818], [-2.468, 8.907, 17.853], [-0.342, 6.067, 17.645], [-8.984, 10.144, 17.747], [-3.63, 5.368, 17.881], [-9.419, 6.84, 17.903], [-3.342, 3.199, 20.592], [0.141, 4.108, 20.592], [-5.656, 5.836, 20.733], [-2.204, 6.757, 20.72], [-8.154, 8.318, 20.623], [-4.582, 9.326, 20.753], [-11.032, 10.628, 20.443], [-7.205, 11.726, 20.47], [-0.969, 0.471, 20.529]]}, "structure_relaxed_in_r2scan": {"lattice_angstrom": [[4.5, 4.501, 0.0], [-13.501, 9.002, 0.0], [-0.346, 3.515, 41.517]], "species": ["Tm", "Tm", "Tm", "Tm", "Tm", "Tm", "Tm", "Tm", "Tm", "Se", "Se", "Se", "Te", "Te", "Cd", "Cd", "Tm", "Tm", "Tm", "Tm", "Se", "Tm", "Tm", "Te", "Tm", "Cd", "Se", "Cd", "Cd", "Tm", "Te", "Te", "Te", "Te", "Cd", "Cd", "Cd", "Cd", "Cd", "Se", "Se", "Se", "Se", "Se", "Cd", "Cd", "Cd", "Cd", "Cd", "Te", "Te", "Te", "Te", "Te", "Cd", "Cd", "Cd", "Cd", "Cd", "Se", "Se", "Se", "Se", "Se", "Cd", "Cd", "Cd", "Cd", "Cd", "Te", "Te", "Te", "Te", "Te", "Cd", "Cd", "Cd", "Cd", "Cd", "Se", "Se", "Se", "Se", "Se", "Cd", "Cd", "Cd", "Cd", "Cd", "Te", "Te", "Te", "Te", "Te", "Cd", "Cd", "Cd", "Cd", "Cd", "Cd", "Se", "Cd", "Cd", "Se", "Se", "Se", "Se", "Tm", "Tm", "Tm", "Tm", "Tm", "Tm", "Cd", "Te", "Te", "Te", "Te", "Te", "Se", "Tm", "Tm", "Tm", "Tm", "Tm", "Tm", "Tm", "Tm", "Tm", "Tm", "Tm", "Tm", "Tm", "Tm", "Tm", "Tm", "Tm", "Tm"], "cartesian_positions_angstrom": [[-8.567, 6.941, -18.625], [-7.648, 10.301, -18.575], [3.467, 3.648, -18.535], [-5.894, 4.39, -18.268], [1.183, 6.209, -18.167], [0.095, 2.718, -18.373], [-4.963, 7.947, -18.281], [-2.377, 5.251, -18.038], [-10.94, 9.272, -17.952], [-3.979, 3.673, -16.116], [-6.705, 6.58, -16.595], [-0.183, 4.653, -16.187], [-2.929, 7.551, -16.048], [-5.755, 10.454, -16.175], [-0.093, 0.716, -16.156], [-8.621, 11.52, -15.771], [-8.315, 8.536, -15.45], [1.953, 2.931, -15.093], [-1.708, 2.781, -14.91], [-4.903, 5.855, -14.775], [-10.742, 9.111, -14.172], [-0.962, 6.415, -13.92], [-6.317, 10.955, -13.168], [1.82, 5.253, -12.974], [0.243, 0.171, -13.003], [-6.904, 7.769, -12.805], [-3.486, 6.678, -12.621], [-0.669, 3.67, -12.204], [-6.916, 4.739, -12.826], [-2.675, 5.316, -10.41], [-8.559, 11.19, -11.231], [-8.826, 6.353, -10.875], [-0.346, 7.602, -10.827], [1.154, 1.884, -10.848], [-4.701, 8.172, -9.206], [-8.933, 13.333, -9.276], [-9.022, 8.873, -9.341], [0.223, 4.484, -9.533], [-5.766, 5.655, -9.697], [-11.186, 8.968, -7.78], [-7.122, 4.502, -7.693], [-6.879, 9.006, -7.785], [2.327, 4.508, -7.865], [-2.108, 4.543, -7.837], [-6.75, 11.252, -6.324], [-2.25, 6.751, -6.324], [-6.75, 6.751, -6.324], [-11.251, 11.252, -6.324], [-2.25, 2.25, -6.324], [-9.0, 6.751, -4.631], [0.0, 6.751, -4.631], [-4.5, 6.751, -4.631], [-9.0, 11.252, -4.631], [0.0, 2.25, -4.631], [-9.0, 9.002, -2.94], [-4.5, 4.501, -2.94], [-4.5, 9.002, -2.94], [0.0, 0.0, -2.94], [0.0, 4.501, -2.94], [-11.251, 9.002, -1.47], [-6.75, 4.501, -1.47], [-6.75, 9.002, -1.47], [2.25, 4.501, -1.47], [-2.25, 4.501, -1.47], [-6.75, 11.252, 0.0], [-2.25, 6.751, 0.0], [-6.75, 6.751, 0.0], [-11.251, 11.252, 0.0], [-2.25, 2.25, 0.0], [-9.0, 6.751, 1.693], [0.0, 6.751, 1.693], [-4.5, 6.751, 1.693], [-9.0, 11.252, 1.693], [0.0, 2.25, 1.693], [-9.0, 9.002, 3.384], [-4.5, 4.501, 3.384], [-4.5, 9.002, 3.384], [0.0, 0.0, 3.384], [0.0, 4.501, 3.384], [-11.251, 9.002, 4.854], [-6.75, 4.501, 4.854], [-6.75, 9.002, 4.854], [2.25, 4.501, 4.854], [-2.25, 4.501, 4.854], [-6.75, 11.252, 6.324], [-2.25, 6.751, 6.324], [-6.75, 6.751, 6.324], [-11.251, 11.252, 6.324], [-2.25, 2.25, 6.324], [-9.014, 6.728, 8.13], [-0.007, 6.682, 8.113], [-4.477, 6.675, 8.027], [-8.999, 11.214, 8.027], [-0.005, 2.43, 8.013], [-10.309, 9.133, 9.375], [-0.784, 4.559, 10.008], [-5.071, 8.893, 9.734], [-3.602, 4.411, 9.74], [-13.16, 9.114, 9.498], [-7.433, 7.732, 10.401], [3.496, 4.534, 11.884], [-11.395, 8.323, 11.817], [-0.398, 2.84, 12.254], [-4.805, 6.186, 12.15], [-4.07, 10.163, 12.215], [-0.62, 6.917, 12.154], [-8.383, 9.675, 12.366], [-5.932, 8.466, 13.232], [-6.353, 4.445, 13.535], [-2.449, 4.969, 12.865], [1.532, 5.692, 13.494], [-8.894, 12.089, 14.009], [-9.564, 8.008, 14.185], [-0.266, 3.758, 15.126], [-10.98, 10.396, 15.228], [-3.438, 7.317, 15.469], [-7.258, 6.639, 15.527], [-6.761, 10.479, 15.583], [-3.775, 3.51, 15.37], [-1.048, 0.697, 15.544], [-12.421, 9.142, 17.56], [2.062, 3.622, 17.464], [-6.022, 8.027, 17.871], [-1.51, 2.603, 17.707], [-2.551, 8.938, 17.881], [-0.391, 6.147, 17.573], [-8.926, 10.236, 17.704], [-3.671, 5.346, 17.781], [-9.504, 6.909, 17.867], [-3.423, 3.22, 20.367], [0.109, 4.135, 20.365], [-5.718, 5.853, 20.608], [-2.307, 6.743, 20.507], [-8.194, 8.344, 20.47], [-4.636, 9.367, 20.599], [-11.008, 10.706, 20.3], [-7.23, 11.762, 20.326], [-1.044, 0.517, 20.347]]}}], "notes_on_the_results": {"notes": ["in cells 1 and 2 the two interfaces together are rich in the semiconductor's anions, as the search could choose among a face's endings and add atoms; a real contact with fewer to draw on could have another barrier", "at electron barriers under 0.14 eV the Fermi level is inside r²SCAN's own conduction band, whose electrons may hold the barrier up", "in all of its cells the two crystals have mixed, so the interface isn't abrupt: the barrier there is that of the mixed layer found, and not of the contact's own crystal and face, and the interface energy includes the heat of that reaction, as far as this thin cell and short search let it go", "the search could add or remove atoms at the chemical potentials given, as if from a reservoir, and the interface energy includes what that gained; had the two crystals been their only source, with pure elements left over or the alloy's proportions shifted, the same cells would give −1.91 J/m², or less if those elements reacted in turn", "the learned potential has this contact's own cell up to 4% from r²SCAN's, so its choice of cells, and the strain energy that the interface energy rests on, are less sure", "along (001) this ordered alloy is a stack of pure planes, and the search tried only three of each face's four endings, so which parent compound's layer meets the contact, and a surplus of up to a plane, may come from that limit or from only a slight preference"]}, "run_times": ["structure search with the learned potential PET-MAD, 2 runs (134 to 138 atoms): 513 to 828 s each on 16 vCPUs (AMD EPYC, Intel Xeon).", "r²SCAN relaxation in our DFT code, 2 runs (134 to 138 atoms): 412 to 480 s each on 16 vCPUs (AMD EPYC).", "r²SCAN single point in our DFT code (134 atoms): 793 s on 60 vCPUs (Intel Xeon).", "r²SCAN single point in our DFT code (138 atoms): 160 s on 60 vCPUs (Intel Xeon)."]}